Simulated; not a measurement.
{"formula": "Sc5Hf3", "space_group": "Pmm2", "property": "magnetic moments under pressure", "method": {"name": "r²SCAN, from cells of slightly less and more volume with the shape and atoms relaxed, at 0 K", "program": "dft", "known_error": "In our tests of r²SCAN on three strongly magnetic metals, the net moment's fall with pressure was within 12% of the measured one in two of them, but three times too small in YFe₂, and in 29 crystals whose d ln m/d ln V was 1 or more, another meta-GGA found no magnetic order in half, and typically differed by a factor of two in the rest."}, "notes": ["The values leave out spin–orbit coupling.", "The remaining notes are on the crystal's structure and ground state.", "r²SCAN can give a metal moments that are too large, or that the real one lacks, and can choose the wrong order."], "values": {"log_moment_slope_with_log_volume": 0.36, "hydrostatic_bulk_modulus_GPa": 72.8}, "structure": {"cell": {"a": 3.235, "b": 5.15, "c": 11.373}, "sites": [["Sc", "1a", 0, 0, 0], ["Sc", "1a", 0, 0, 0.4827], ["Sc", "1b", 0, 0.5, 0.6481], ["Sc", "1c", 0.5, 0, 0.7407], ["Sc", "1d", 0.5, 0.5, 0.9079], ["Hf", "1b", 0, 0.5, 0.1609], ["Hf", "1c", 0.5, 0, 0.2375], ["Hf", "1d", 0.5, 0.5, 0.3983]], "relaxed_in": "r²SCAN", "starting_structure": "a calculated one from the Alexandria database"}, "ground_state": {"method": "r²SCAN", "program": "dft", "energy_above_hull_meV_per_atom": 19, "magnetic_order": "ferrimagnetic"}, "notes_on_the_results": {"notes": ["With 2% less and more volume (steps of 0.02 in ln V), and the shape and atoms relaxed, in the same magnetic order, the pressure changes by +1.51 and −1.41 GPa, which is a bulk modulus of 72.8 GPa. Each 1% of volume changes a by 0.30%, b by 0.36% and c by 0.34%.", "The integral of the spin density's size, which is 0.22 μB per atom, changes by −0.61% when squeezed and by +0.82% when stretched, so d ln m/d ln V is 0.36."]}, "run_times": {"this_property": ["r²SCAN relaxation in a fixed cell, 6 runs (16 atoms, 264 k-points, spin-polarised): from 5.2 min (2 steps) to 13 min (3 steps) on 16 vCPUs (Intel Xeon), summing to 46 min."]}}